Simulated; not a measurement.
{"material": "Re(0001) on V₂O₅(001) (shcherbinaite structure)", "family": "metal films on ceramics with which they would react", "design": {"metal": "Re(0001)", "substrate": "V2O5(001)"}, "interface": "Re(0001) on V₂O₅(001) (shcherbinaite structure)", "metal_structure": "hcp", "model": "A clean film on a clean face, at 0 K. It is strained to a common cell with at least six of its atoms to a layer, and never to a smaller one or a multiple of that, even where the two lattices match, so it usually meets the face at many different sites. The work of adhesion is the work to part them, or twice the metal's surface energy if that is less. The contact angle follows from it by the Young–Dupré equation.", "method": "r²SCAN+rVV10 with PAW at 450 eV, in the DFT code. The learned potential PET-MAD searched for the face's reconstruction and the film's placing, and DFT relaxed the lowest that it found, with the ceramic's lower half held and the film's outer layers rigid. There is no dipole correction. Each material's crystal and surface energy, and an insulator's band edges, were calculated once beforehand, and aren't among this design's timed runs.", "check_against_measurements": {"summary": "This method failed its check. On 45 pairs that would react, changes in the work of adhesion were 1.3 J/m² from those of liquid drops, mostly read at second hand, where 0.45 was allowed and predicting none gives 0.94. Under half of the large changes had the right sign. The drops' works were divided by 0.78, for temperature. A real drop lies on the products of its reaction, while this film lies on the unreacted crystal. The angle was not scored, and the height and any barrier are unchecked.", "properties": {}}, "warnings": ["A barrier below about 1 eV may be no barrier at all, since r²SCAN's Fermi level stops near its own conduction edge, which lies up to 0.8 eV below HSE06's.", "There is no Hubbard U, and no spin unless the metal is a magnet, so electrons that pass to the oxide's cations are poorly described."], "caution": "Some of these results are doubtful; see the notes after them.", "work_of_adhesion_J_per_m2": 1.5, "work_to_part_J_per_m2": 1.5, "work_to_part_before_sides_relax_J_per_m2": 4.53, "work_to_part_by_PET_MAD_J_per_m2": 1.12, "given_back_as_sides_relax_J_per_m2": {"film": 0.13, "ceramic": 2.89}, "contact_angle_degrees": 122, "metal_surface_energy_J_per_m2": 3.21, "ceramic_surface_energy_mean_of_both_faces_J_per_m2": 0.26, "first_layer_above_highest_ceramic_atom_angstrom": 1.31, "first_layer_to_nearest_ceramic_atom": {"Re–O": {"least_angstrom": 2.02, "mean_angstrom": 2.47, "film_atoms": 13, "film_atoms_near_the_least": 9, "near_means_within_angstrom": 0.35}, "Re–V": {"least_angstrom": 3.56, "mean_angstrom": 3.77, "film_atoms": 13, "film_atoms_near_the_least": 11, "near_means_within_angstrom": 0.35}}, "in_the_top_angstrom_of_a_cell_of_the_bare_face": "2 O", "area_angstrom2": 81.7, "film_principal_strains": [0.0236, -0.0639], "angle_as_laid_between_film_shortest_in_plane_bond_and_face_shortest_repeat_degrees": 19.9, "k_mesh": [4, 2, 1], "electron_barrier_with_HSE06_edges_eV": 0.22, "ceramic_HSE06_gap_on_its_mesh_eV": 3.27, "barrier_range_over_the_middle_atoms_eV": 1.36, "barrier_definition": "The bulk's HSE06 conduction edge, lined up on the electrostatic potential at the slab's middle atoms, less the slab's r²SCAN+rVV10 Fermi level. The range is the span of those atoms' line-ups. That span is between single sites of a thin, relaxed slab, and isn't the mean's error. In 173 test designs the innermost atoms alone moved the mean by at most about 0.25 eV.", "bulk_HSE06_and_r2SCAN_edges_seconds_on_16_CPUs": 74, "crystals": ["V₂O₅ is indexed in Pmmn, with a = 3.537 Å, b = 11.553 Å, c = 4.222 Å, as DFT relaxed it. It started from the Crystallography Open Database's entry 2020756, which PET-MAD relaxed first."], "structure_relaxed_by_PET_MAD": {"cell_angstrom": [[-7.074, 0.0, 0.0], [-3.537, -11.553, 0.0], [0.0, 0.0, 27.241]], "elements": ["O", "O", "O", "O", "V", "V", "V", "V", "O", "O", "O", "O", "O", "O", "O", "O", "O", "O", "O", "O", "V", "V", "V", "V", "O", "O", "O", "O", "O", "O", "O", "O", "V", "V", "V", "V", "O", "O", "O", "O", "O", "O", "O", "O", "O", "O", "O", "O", "V", "V", "V", "V", "O", "O", "O", "O", "Re", "Re", "Re", "Re", "Re", "Re", "Re", "Re", "Re", "Re", "Re", "Re", "Re", "Re", "Re", "Re", "Re", "Re", "Re", "Re", "Re", "Re", "Re", "Re", "Re", "Re", "Re", "Re", "Re", "Re", "Re", "Re", "Re", "Re", "Re", "Re", "Re", "Re", "Re", "Re", "Re", "Re", "Re", "Re", "Re", "Re", "Re", "Re", "Re", "Re", "Re", "Re"], "positions_angstrom": [[-5.305, -4.045, 5.5], [-1.768, -4.045, 5.5], [-5.305, -7.507, 5.501], [-8.842, -7.507, 5.501], [-5.305, -4.052, 7.059], [-1.768, -4.052, 7.059], [-5.305, -7.499, 7.06], [-8.842, -7.499, 7.06], [-5.305, -5.776, 7.499], [-1.768, -5.776, 7.499], [-7.074, -7.916, 7.532], [-3.537, -7.916, 7.532], [-7.074, -3.635, 7.531], [-3.537, -3.635, 7.531], [-5.305, -9.503, 7.565], [-8.842, -9.503, 7.565], [-5.305, -2.049, 7.565], [-1.768, -2.049, 7.565], [-7.074, -11.553, 7.566], [-10.611, -11.553, 7.566], [-7.074, -1.709, 8.079], [-3.537, -1.709, 8.079], [-7.074, -9.843, 8.079], [-3.537, -9.843, 8.079], [-7.074, -1.695, 9.652], [-3.537, -1.695, 9.652], [-7.074, -9.858, 9.652], [-3.537, -9.858, 9.652], [-5.306, -4.081, 9.777], [-1.769, -4.081, 9.777], [-5.306, -7.472, 9.777], [-8.843, -7.472, 9.777], [-5.324, -4.091, 11.355], [-1.773, -4.109, 11.345], [-5.313, -7.446, 11.346], [-8.85, -7.457, 11.352], [-5.304, -5.768, 11.956], [-1.793, -5.789, 11.969], [-7.074, -7.765, 11.845], [-3.55, -7.803, 11.892], [-7.088, -3.76, 11.911], [-3.54, -3.79, 11.848], [-5.303, -9.454, 11.602], [-8.84, -9.446, 11.73], [-5.31, -2.108, 11.836], [-1.75, -2.107, 11.57], [-3.527, -0.022, 11.796], [0.04, 0.015, 11.582], [-7.083, -1.697, 11.677], [-3.509, -1.769, 11.736], [-7.065, -9.841, 11.674], [-3.54, -9.828, 11.667], [-7.459, -1.319, 13.678], [-3.084, -2.096, 13.72], [-6.922, -9.617, 13.602], [-3.681, -10.021, 13.676], [-11.871, -4.482, 15.08], [-9.421, -3.641, 15.007], [-6.904, -2.769, 15.02], [-11.592, -1.776, 15.107], [-12.086, -7.064, 15.089], [-9.646, -6.235, 15.039], [-7.229, -5.401, 15.079], [-12.389, -9.761, 14.965], [-9.906, -8.831, 15.086], [-14.483, -8.046, 14.945], [-12.622, -12.465, 14.993], [-10.107, -11.559, 14.985], [-14.788, -10.701, 15.112], [-12.761, -5.688, 17.264], [-10.302, -4.796, 17.225], [-7.859, -3.908, 17.22], [-12.479, -3.026, 17.246], [-13.016, -8.356, 17.205], [-10.581, -7.452, 17.263], [-8.126, -6.588, 17.247], [-13.264, -11.021, 17.183], [-10.828, -10.13, 17.254], [-8.379, -9.241, 17.21], [-10.014, -2.124, 17.215], [-11.099, -12.797, 17.171], [-15.744, -11.915, 17.337], [-11.82, -4.475, 19.516], [-9.372, -3.586, 19.516], [-6.923, -2.697, 19.516], [-11.548, -1.809, 19.516], [-12.092, -7.141, 19.516], [-9.644, -6.252, 19.516], [-7.195, -5.364, 19.516], [-12.365, -9.807, 19.516], [-9.916, -8.918, 19.516], [-14.541, -8.03, 19.516], [-12.637, -12.473, 19.516], [-10.188, -11.584, 19.516], [-14.813, -10.696, 19.516], [-12.727, -5.66, 21.741], [-10.279, -4.771, 21.741], [-7.83, -3.882, 21.741], [-12.455, -2.994, 21.741], [-12.999, -8.326, 21.741], [-10.551, -7.437, 21.741], [-8.102, -6.548, 21.741], [-13.272, -10.992, 21.741], [-10.823, -10.103, 21.741], [-8.374, -9.215, 21.741], [-10.006, -2.105, 21.741], [-11.095, -12.769, 21.741], [-15.72, -11.881, 21.741]]}, "structure_relaxed_by_DFT": {"cell_angstrom": [[-7.074, 0.0, 0.0], [-3.537, -11.553, 0.0], [0.0, 0.0, 27.241]], "elements": ["O", "O", "O", "O", "V", "V", "V", "V", "O", "O", "O", "O", "O", "O", "O", "O", "O", "O", "O", "O", "V", "V", "V", "V", "O", "O", "O", "O", "O", "O", "O", "O", "V", "V", "V", "V", "O", "O", "O", "O", "O", "O", "O", "O", "O", "O", "O", "O", "V", "V", "V", "V", "O", "O", "O", "O", "Re", "Re", "Re", "Re", "Re", "Re", "Re", "Re", "Re", "Re", "Re", "Re", "Re", "Re", "Re", "Re", "Re", "Re", "Re", "Re", "Re", "Re", "Re", "Re", "Re", "Re", "Re", "Re", "Re", "Re", "Re", "Re", "Re", "Re", "Re", "Re", "Re", "Re", "Re", "Re", "Re", "Re", "Re", "Re", "Re", "Re", "Re", "Re", "Re", "Re", "Re", "Re"], "positions_angstrom": [[-5.305, -4.045, 5.5], [-1.768, -4.045, 5.5], [-5.305, -7.507, 5.501], [-8.842, -7.507, 5.501], [-5.305, -4.052, 7.059], [-1.768, -4.052, 7.059], [-5.305, -7.499, 7.06], [-8.842, -7.499, 7.06], [-5.305, -5.776, 7.499], [-1.768, -5.776, 7.499], [-7.074, -7.916, 7.532], [-3.537, -7.916, 7.532], [-7.074, -3.635, 7.531], [-3.537, -3.635, 7.531], [-5.305, -9.503, 7.565], [-8.842, -9.503, 7.565], [-5.305, -2.049, 7.565], [-1.768, -2.049, 7.565], [-7.074, -11.553, 7.566], [-10.611, -11.553, 7.566], [-7.074, -1.709, 8.079], [-3.537, -1.709, 8.079], [-7.074, -9.843, 8.079], [-3.537, -9.843, 8.079], [-7.074, -1.695, 9.652], [-3.537, -1.695, 9.652], [-7.074, -9.858, 9.652], [-3.537, -9.858, 9.652], [-5.306, -4.081, 9.777], [-1.769, -4.081, 9.777], [-5.306, -7.472, 9.777], [-8.843, -7.472, 9.777], [-5.31, -4.079, 11.352], [-1.755, -4.111, 11.346], [-5.303, -7.44, 11.347], [-8.843, -7.463, 11.352], [-5.293, -5.759, 11.918], [-1.787, -5.786, 11.923], [-7.066, -7.75, 11.851], [-3.546, -7.786, 11.896], [-7.08, -3.763, 11.901], [-3.525, -3.786, 11.839], [-5.298, -9.449, 11.626], [-8.834, -9.432, 11.758], [-5.304, -2.114, 11.863], [-1.741, -2.097, 11.571], [-3.525, -0.019, 11.761], [0.094, 0.019, 11.591], [-7.067, -1.692, 11.648], [-3.499, -1.767, 11.697], [-7.066, -9.843, 11.656], [-3.535, -9.819, 11.652], [-7.45, -1.332, 13.702], [-3.066, -2.114, 13.744], [-6.921, -9.641, 13.586], [-3.668, -10.017, 13.704], [-11.907, -4.475, 15.12], [-9.417, -3.672, 15.027], [-6.917, -2.767, 15.056], [-11.593, -1.784, 15.104], [-12.117, -7.068, 15.116], [-9.671, -6.257, 15.035], [-7.251, -5.417, 15.117], [-12.391, -9.798, 14.984], [-9.917, -8.817, 15.123], [-14.497, -8.09, 14.876], [-12.623, -12.453, 14.991], [-10.092, -11.571, 15.004], [-14.797, -10.709, 15.137], [-12.779, -5.717, 17.243], [-10.319, -4.818, 17.192], [-7.873, -3.932, 17.216], [-12.479, -3.058, 17.229], [-13.04, -8.38, 17.156], [-10.616, -7.476, 17.264], [-8.149, -6.628, 17.196], [-13.291, -11.05, 17.182], [-10.854, -10.16, 17.228], [-8.392, -9.28, 17.185], [-10.028, -2.142, 17.16], [-11.114, -12.826, 17.138], [-15.755, -11.948, 17.336], [-11.839, -4.492, 19.526], [-9.39, -3.603, 19.526], [-6.942, -2.714, 19.526], [-11.567, -1.825, 19.526], [-12.111, -7.158, 19.526], [-9.662, -6.269, 19.526], [-7.214, -5.38, 19.526], [-12.383, -9.824, 19.526], [-9.935, -8.935, 19.526], [-14.56, -8.046, 19.526], [-12.655, -12.49, 19.526], [-10.207, -11.601, 19.526], [-14.832, -10.712, 19.526], [-12.746, -5.676, 21.75], [-10.297, -4.788, 21.75], [-7.848, -3.899, 21.75], [-12.474, -3.01, 21.75], [-13.018, -8.343, 21.75], [-10.569, -7.454, 21.75], [-8.121, -6.565, 21.75], [-13.29, -11.009, 21.75], [-10.841, -10.12, 21.75], [-8.393, -9.231, 21.75], [-10.025, -2.122, 21.75], [-11.114, -12.786, 21.75], [-15.739, -11.897, 21.75]]}, "notes_on_the_results": {"warnings": ["This interface has reacted: the film has pulled 3 O out of place, breaking each one's shortest bond to the ceramic. So these works are not those of an intact interface.", "The ceramic itself would cleave for less than the work of adhesion, at 0.52 J/m².", "By PET-MAD's energies of known phases, these two would react, by 0.06 eV an atom. This is their contact before any new phase has grown."]}, "run_times": ["search of a film's placings with PET-MAD (108 atoms): 149 s on 16 vCPUs (AMD EPYC).", "r²SCAN+rVV10 relaxation of a slab, 5 runs (52 to 108 atoms): 48 to 328 s each on 16 vCPUs (AMD EPYC, Intel Xeon).", "r²SCAN+rVV10 levels of a slab (108 atoms): 60 s on 16 vCPUs (AMD EPYC)."]}